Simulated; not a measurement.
{"formula": "Y2MnNi3P4", "space_group": "P-4m2", "property": "relaxed structure and formation energy", "method": {"name": "r²SCAN", "program": "dft", "known_error": "On magnetic metals in our tests, it missed measured formation enthalpies by 0.08 eV per atom and volumes by 2% on average. Its competing phases and elements may have used any of our builds. Put on one zero, their energies agreed within 0.13 meV per atom in nine of ten, but about one magnetic run in fifty ended in another state."}, "notes": ["A learned potential took the relaxation's first steps, and DFT finished it. No distortion of lower symmetry was looked for, except any that an order of spins or orbitals brings, so the crystal may be unstable against one.", "The hull is built from a list of measured and predicted phases of these elements, in the same method. Most of those were relaxed by a learned potential and then loosely by DFT, which in a few left the potential's cell as it was.", "In our tests the cohesive energies of 22 transition metals missed by 0.4 eV per atom on average, and a compound carries its elements' errors in proportion.", "The states at the Fermi level are averaged over about 0.1 eV.", "A label such as Ni1 counts that element's sites, in the structure's order.", "Our list of phases has no other structure of this formula, so none was compared.", "r²SCAN can give a metal moments that are too large, or that the real one lacks, and can choose the wrong order."], "structure": {"cell": {"a": 3.985, "c": 9.243}, "sites": [["Y", "2g", 0, 0.5, 0.2617], ["Mn", "1a", 0, 0, 0], ["Ni", "1b", 0.5, 0.5, 0], ["Ni", "2g", 0, 0.5, 0.6125], ["P", "1c", 0.5, 0.5, 0.5], ["P", "1d", 0, 0, 0.5], ["P", "2g", 0, 0.5, 0.8608]], "relaxed_in": "r²SCAN", "before_relaxation": {"source": "a calculated one from the Alexandria database", "space_group": "P-4m2", "cell": {"a": 3.947, "c": 9.229}, "sites": [["Y", "2g", 0, 0.5, 0.2573], ["Mn", "1a", 0, 0, 0], ["Ni", "1b", 0.5, 0.5, 0], ["Ni", "2g", 0, 0.5, 0.6193], ["P", "1c", 0.5, 0.5, 0.5], ["P", "1d", 0, 0, 0.5], ["P", "2g", 0, 0.5, 0.8677]]}}, "values": {"formation_energy_eV_per_atom": -1.023, "energy_above_hull_meV_per_atom": 87, "cohesive_energy_eV_per_atom": 4.92, "band_gap_eV": 0.0, "states_at_fermi_level_per_eV_per_atom": 0.32, "unenhanced_sommerfeld_coefficient_mJ_per_K2_per_mol_of_atoms": 0.76, "density_g_per_cm3": 6.03, "volume_Å3_per_atom": 14.68, "magnetic_order": "antiferromagnetic", "kind_of_order_is_decided_in_this_method": true, "net_moment_μB_per_formula_unit": 0.0, "dimensions_of_bonding": 3, "is_polar": false, "nearest_neighbours_Å": {"Ni–P": 2.25, "Mn–P": 2.37, "Y–P": 2.97}, "neighbours": {"Y": "8 P (4 at 2.97 and 4 at 3.04 Å), 6 Ni (4 at 3.05 and 2 at 3.13 Å) and 2 Mn at 3.13 Å [1 more P at 3.71 Å]", "Mn": "4 P at 2.37 Å, 4 Ni at 2.82 Å and 4 Y at 3.13 Å [MnP₄ tetrahedron, angles 107 to 114°]", "Ni1": "4 P at 2.37 Å, 4 Mn at 2.82 Å and 4 Y at 3.13 Å [NiP₄ tetrahedron, angles 107 to 114°]", "Ni2": "5 P (4 at 2.25 and 1 at 2.30 Å) and 4 Y at 3.05 Å [distorted NiP₅ square pyramid]", "P1 and P2": "4 Ni at 2.25 Å and 4 Y at 2.97 Å", "P3": "3 Ni (1 at 2.30 and 2 at 2.37 Å), 2 Mn at 2.37 Å and 4 Y at 3.04 Å"}, "shortest_distances_of_other_pairs_Å": {"Ni–Ni": 3.5, "Y–Y": 3.98, "Mn–Mn": 3.98}, "lowest_mixture_of_other_formulas": [{"formula": "YNi2P2", "space_group": "I4/mmm", "share_of_atoms": 0.5, "formation_energy_eV_per_atom": -1.088, "structure_is_from": "the Materials Project"}, {"formula": "MnNiP", "space_group": "Pnma", "share_of_atoms": 0.3, "formation_energy_eV_per_atom": -0.64, "structure_is_from": "the Materials Project"}, {"formula": "YP", "space_group": "Fm-3m", "share_of_atoms": 0.2, "formation_energy_eV_per_atom": -1.872, "structure_is_from": "the Materials Project"}], "energy_above_that_mixture_meV_per_atom": 87}, "notes_on_the_results": {"notes": ["Through its 8 P, Y shares faces with 4 Y and 5 Ni, edges with 4 Y, 2 Mn and 2 Ni, and corners with 4 Y, 4 Mn and 8 Ni. Through its 4 P, Mn shares edges with 4 Y and 4 Ni, and corners with 8 Y, 4 Mn (Mn–P–Mn 114°) and 4 Ni. Through its 4 P, Ni1 shares edges with 4 Y and 4 Mn, and corners with 8 Y and 8 Ni (Ni–P–Ni 114 to 123°). Through its 5 P, Ni2 shares faces with 5 Y, edges with 4 Ni, and corners with 4 Y, 2 Mn and 6 Ni (Ni–P–Ni 123 to 125°).", "The formation energy is relative to hcp Y (ferromagnetic in r²SCAN, unlike the real metal; the moments lower that metal by about 40 meV per Y atom), antiferromagnetic δ-Mn (lower in r²SCAN than its usual form), ferromagnetic fcc Ni and black P (measured enthalpies usually start from red P or else from white P, which lies higher)."]}, "run_times": {"relaxation_and_ground_state": ["The learned potential PET-OMat, first guess at the structure, which DFT may not use (10 atoms): 10 s on 4 vCPUs (AMD EPYC).", "r²SCAN single point, 7 runs (10 atoms, spin-polarised): from 14 s (64 k-points) to 46 s (588 k-points) on 4 vCPUs (AMD EPYC), summing to 3.1 min.", "r²SCAN single point, 9 runs (spin-polarised): from 14 s (20 atoms, 147 k-points, light settings) to 67 s (40 atoms, 200 k-points) on 16 vCPUs (AMD EPYC), summing to 4.9 min.", "r²SCAN relaxation, 4 runs (spin-polarised): from 19 s (10 atoms, 256 k-points, 6 steps) to 83 s (40 atoms, 81 k-points, 5 steps) on 16 vCPUs (AMD EPYC), summing to 2.6 min.", "r²SCAN single point with band energies (20 atoms, 400 k-points, bands at 87 k-points, spin-polarised): 69 s on 16 vCPUs (AMD EPYC).", "Together these used 2.5 vCPU-hours."]}}